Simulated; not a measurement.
{"formula": "InPuCl4", "space_group": "C2/c", "property": "refractive index and optical absorption", "method": {"name": "r²SCAN+rVV10 by independent particles, moved to HSE06's gap, without excitons, local fields, phonons or spin–orbit coupling", "program": "dft", "known_error": "We have no test on magnets, and in our tests on 54 other crystals with direct gaps over 1.2 eV, it missed the refractive index measured below the gap by 3% on average."}, "notes": ["Spin–orbit coupling, which is left out, splits a partly filled f shell, and may change the gap and this spectrum markedly.", "The onsets share the error of HSE06's gap. We have no test on such magnets, and in our tests on four magnetic dioxides of actinides HSE06 missed the measured gap by 0.3 eV on average.", "The remaining notes are on the crystal's structure and ground state.", "A partly filled 5f shell has several states in r²SCAN, and a calculation can end in one that is up to 0.1 eV per atom above the lowest, with another gap and another ranking of the magnetic orders.", "r²SCAN puts the filled 5f levels of plutonium too high and the empty ones too low, so the real gap may be much wider than r²SCAN's, as it was by 1.5 to 2 eV in our tests of three dioxides.", "With spin–orbit coupling a gap in r²SCAN+rVV10 is usually too narrow, so it needn't be nearer the real one than the gap without.", "r²SCAN+rVV10 can choose the wrong magnetic order, or give one to a crystal that really has none."], "caution": "Some of these results are doubtful; see the notes after them.", "structure": {"cell": {"a": 16.314, "b": 6.6, "c": 7.145, "beta": 108.56}, "sites": [["In", "4e", 0, 0.259, 0.25], ["Pu", "4c", 0.25, 0.25, 0], ["Cl", "8f", 0.0956, 0.0926, 0.9722], ["Cl", "8f", 0.1845, 0.4103, 0.6299]], "relaxed_in": "r²SCAN+rVV10", "starting_structure": "a calculated one from the Alexandria database"}, "values": {"refractive_index_at_long_wavelengths": 1.87, "electronic_permittivity": 3.51, "refractive_index_at_589_nm": 1.92, "refractive_index_at_589_nm_by_polarisation": {"along b": 1.91, "nearly perpendicular to the ab plane": 1.91, "at 10° from a": 1.95}, "birefringence_at_long_wavelengths": 0.04, "birefringence_at_589_nm": 0.042, "abbe_number": 22, "onset_of_direct_absorption_at_1_per_μm_eV": 3.01, "onset_above_band_gap_eV": 0.2, "onset_of_direct_absorption_at_10_per_μm_eV": 5.4, "direct_absorption_at_589_nm_per_μm": 0, "efficiency_of_an_ideal_solar_cell_0.5_μm_thick_by_direct_absorption_percent": 4.6}, "ground_state": {"method": "r²SCAN+rVV10", "program": "dft", "energy_above_hull_meV_per_atom": 61, "magnetic_order": "ferromagnetic", "kind_of_order_is_decided_in_this_method": false}, "notes_on_the_results": {"notes": ["Every transition is moved up by 1.87 eV, which makes the least direct gap 2.81 eV, as in HSE06. That is also its band gap.", "The transition across r²SCAN+rVV10's least direct gap, at Γ, is forbidden or nearly so: its Kane energy 2|p|²/m is under 0.01 eV. The first transition at that point whose mean Kane energy is 1 eV or more lies 2.60 eV higher.", "Some polarisation reaches 1 per μm at 2.99 eV, and at 3.16 eV all of them do, a spread of 0.17 eV. The first polarisation lies at 6° from c and the last nearly perpendicular to the bc plane, 90° apart.", "Up to 10 eV, the mean ε₂, smoothed by 0.1 eV, has peaks of 0.34 at 3.2 eV, 4.5 at 6.6 eV and 4.6 at 8.6 eV.", "Sunlight (AM1.5G) offers 3.0 mA/cm² above the band gap of 2.81 eV, of which a film 500 nm thick on a mirror, with no reflection at its front, absorbs 2.0. With only the radiative loss of a perfect absorber with that gap, a film's efficiency would be 4.6%. That is as uncertain as the absorption near the edge.", "The shift exceeds the gap that it corrects, so the strength of the absorption near the edge is uncertain. Where that absorption is strong, the index is uncertain too, even at long wavelengths. In a magnet one shift for all transitions is crude, and those within an ion's own shell, which colour many such crystals, are missing. With Pu, spin–orbit coupling could lower the edge by anything from almost nothing to about 1.2 eV, and no value from this spectrum is corrected for that. If p, d or f levels of Pu form a band edge, spin–orbit coupling mixes them, which can brighten a weak or forbidden transition, though not one that parity forbids, and can shrink the spread between polarisations. r²SCAN+rVV10 misplaces the f levels of Pu, so the transitions from or to them are unreliable.", "The remaining notes are on the crystal's structure and ground state.", "The ground state's moments on plutonium are the spins alone, without the orbital moments that spin–orbit coupling brings. The real moments on plutonium, and their order, may be quite different, or they may vanish.", "The magnetic order is undecided, since the lowest states are too close to rank with confidence."]}, "run_times": {"this_property": ["HSE06 single point with band energies, 2 runs (12 atoms, 30 k-points, bands at 5 k-points, spin-polarised): 9.6 to 11 min each on 16 vCPUs (Intel Xeon).", "PBEsol+U single point, 2 runs (12 atoms, 9 k-points, spin-polarised): 21 to 30 s each on 4 vCPUs (Intel Xeon).", "PBEsol+U search for the lowest filling of the orbitals (12 atoms, 9 k-points, spin-polarised, light settings): 51 s on 4 vCPUs (Intel Xeon).", "r²SCAN+rVV10 single point with independent-particle optics, 2 runs (12 atoms, 128 k-points, spin-polarised): 77 s (1 k-point for the optics, 44 empty bands) and 13 min (88 empty bands, k·p interpolation between the k-points) on 16 vCPUs.", "Together these used 9.2 vCPU-hours."]}}